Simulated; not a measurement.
{"material": "amorphous Ta₆₅Hf₃₅ oxide", "nominal_atomic_percent": {"Hf": 10.53, "O": 69.92, "Ta": 19.55}, "how_its_cells_were_made": "The learned potential PET-MAD-S 1.6 cooled 6 melts of about 102 atoms (starting temperature 4500 K) at 98 to 99 K/ps, with its pressure corrected to DFT's, to 45% of their starting temperature, and then to 300 K in a few ps. VASP, in r²SCAN+rVV10 without spin, then relaxed each glass's atoms and volume at 0 K. Springs kept the hot anions from pairing. So fast a quench leaves more disorder than a real glass has, and the composition may really crystallise or unmix.", "cell": "Number 1 of 6. One cell's values scatter about the glass's.", "atoms_in_the_cell": {"Hf": 11, "O": 72, "Ta": 20}, "structure": {"method": "A learned potential's quench, last relaxed in r²SCAN+rVV10 by our DFT code.", "cubic_cell_side_angstrom": 11.234, "positions_angstrom": {"Hf": [[6.98, 4.4, 0.32], [9.75, 1.43, 6.49], [1.57, 3.52, 3.33], [4.92, 2.51, 9.1], [5.28, 7.33, 0.79], [0.04, 10.35, 4.76], [7.47, 4.36, 7.87], [1.74, 6.22, 1.36], [8.35, 6.64, 4.87], [9.8, 5.38, 2.2], [7.45, 9.37, 6.52]], "O": [[7.28, 9.18, 8.53], [8.78, 7.84, 0.15], [10.08, 5.68, 4.34], [1.13, 8.05, 8.47], [4.35, 9.57, 4.27], [4.65, 11.13, 10.75], [6.67, 6.31, 10.97], [3.12, 8.22, 6.44], [5.99, 0.08, 3.02], [4.78, 9.24, 1.71], [3.5, 6.85, 0.23], [5.66, 8.17, 6.58], [11.11, 9.37, 6.44], [4.0, 5.96, 5.23], [4.57, 9.79, 8.3], [5.36, 5.22, 1.51], [5.18, 1.65, 5.11], [8.51, 1.06, 2.02], [7.59, 1.91, 4.49], [3.12, 2.38, 2.61], [1.22, 2.51, 8.55], [0.52, 4.77, 2.2], [3.44, 3.82, 8.97], [8.05, 2.45, 7.08], [1.08, 4.13, 5.12], [10.95, 7.13, 1.65], [9.92, 2.93, 5.08], [7.48, 11.02, 10.59], [2.59, 4.35, 0.51], [2.3, 7.89, 2.45], [1.13, 6.54, 10.72], [5.87, 10.69, 6.14], [5.53, 7.33, 2.88], [6.06, 0.77, 8.42], [10.53, 0.99, 8.33], [10.52, 3.36, 7.38], [9.84, 1.57, 10.79], [10.27, 9.15, 3.49], [8.84, 3.71, 2.84], [8.57, 6.95, 2.78], [1.29, 10.77, 9.27], [6.08, 2.75, 1.56], [7.22, 8.65, 4.56], [8.92, 3.75, 9.27], [8.92, 7.91, 6.37], [1.81, 10.32, 3.96], [5.1, 3.7, 3.57], [5.7, 2.97, 7.29], [8.63, 5.1, 6.31], [2.84, 11.14, 6.73], [6.05, 8.6, 10.55], [2.76, 9.17, 10.49], [3.65, 6.7, 8.62], [0.39, 3.82, 10.4], [7.95, 6.18, 8.76], [8.21, 0.01, 6.61], [4.16, 2.62, 11.11], [11.09, 6.16, 6.98], [5.85, 5.54, 7.36], [3.09, 5.06, 2.78], [2.56, 10.71, 1.33], [9.79, 0.45, 4.53], [0.11, 2.17, 2.89], [7.68, 9.39, 2.01], [3.19, 1.19, 9.09], [6.43, 3.69, 9.78], [10.11, 10.08, 0.84], [1.71, 1.48, 11.17], [0.5, 0.75, 6.13], [8.81, 4.86, 0.58], [9.61, 8.25, 9.0], [6.67, 5.64, 4.56]], "Ta": [[6.08, 1.92, 3.48], [7.82, 7.66, 9.81], [10.7, 7.92, 7.57], [10.46, 2.78, 9.34], [4.06, 9.79, 6.36], [5.86, 10.31, 9.57], [4.12, 3.56, 1.57], [1.42, 0.74, 7.88], [3.01, 9.55, 2.73], [2.22, 3.09, 10.25], [9.55, 2.07, 3.38], [2.38, 7.51, 9.76], [10.62, 4.61, 5.95], [5.04, 5.62, 3.7], [4.53, 6.72, 6.92], [9.56, 8.46, 1.86], [6.18, 9.41, 3.11], [2.7, 11.12, 10.66], [8.93, 0.23, 0.41], [6.51, 1.35, 6.54]]}}, "density": {"method": "The volume that VASP's r²SCAN+rVV10 gave after the learned potential's quench.", "known_error": "It was 4% from the measured density (root mean square) in 45 oxide glasses and dense films.", "g_per_cm3": 7.89}, "thermal_conductivity": {"method": "Calculated by the harmonic theory of Allen and Feldman, in r²SCAN+rVV10 without spin, by our plane-wave PAW DFT code. That relaxed the cell's atoms again at its volume, to 0.003 eV/Å, and found its force constants by perturbation theory, at 500 eV and Γ. They were interpolated to 4×4×4 wavevectors, with the long-ranged forces of the Born charges. A mode's diffusivity sums its couplings to the others by the heat flux, and we gave that sum's delta function a Gaussian's standard deviation of 1.1 meV, which is four spacings of the lower half of the modes. The modes have Bose–Einstein statistics, and the structure is frozen at every temperature. Anharmonicity, the long free paths of sound waves, any electrons' heat and a film's interfaces are left out.", "known_error": "It usually reads low, and it failed its check on films. For about 55 bulk oxide glasses at room temperature, it gave a median 0.8 of the measured value, and 0.65 to 1.1 for eight in ten. About a quarter of those were measured as diffusivities, which we multiplied by our own heat capacities. For 19 oxide and nitride films the median was 0.8 too, but that range was 0.5 to 1.6, and it predicted the changes between one laboratory's films no better than assuming none. In–Zn and In–Ga–Zn oxides read 0.45 to 0.75, and no oxide of Hf or Zr could be checked. Other temperatures are nearly unchecked, and the cold values can be much lower still, as Si₃N₄'s was at 100 K.", "at_300_k_w_per_m_k": 0.708, "along_x_y_and_z_at_300_k_w_per_m_k": [0.656, 0.709, 0.758], "by_temperature_w_per_m_k": {"100 K": 0.373, "150 K": 0.5, "200 K": 0.592, "250 K": 0.659, "300 K": 0.708, "400 K": 0.771, "500 K": 0.808, "600 K": 0.831}}, "dielectric_response": {"method": "Perturbation theory in r²SCAN+rVV10 by our DFT code, on a shifted 2×2×2 mesh, with the ions' part from the harmonic modes at Γ. One soft mode can dominate that part in a cell.", "known_error": "These weren't themselves checked against measurements. In 356 oxide cells both constants were a median 2% above those of a method in VASP, whose static constant erred by about 25% against measured oxides. That one was 1.6 to 1.8 times too high for five of nine films with much La or Zr, and only 0.4 to 0.6 of the four highest measured constants, those of Nb₂O₅, SrTa₂O₆, LaLuO₃ and a bismuth borate.", "electronic_dielectric_constant": 4.17, "static_dielectric_constant": 16.0, "mean_born_charges_e": {"Hf": 5.09, "O": -2.44, "Ta": 5.98}}, "run_times": ["r²SCAN+rVV10 relaxation, perturbation theory with a field and Allen–Feldman sums in our DFT code (103 atoms): 917 s on 16 vCPUs (AMD EPYC)."]}